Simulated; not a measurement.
{"formula": "RbTaS3", "space_group": "P2_1/m", "property": "orbital make-up of the electronic states", "method": {"name": "r²SCAN+rVV10, with Löwdin's projections of the states", "program": "our DFT code", "known_error": "In our tests on 61 crystals, our DFT code and VASP agreed within 0.05 eV on a centre and 1 point on a share nine times in ten, but another choice of orbitals often changes a share by 10 to 60% of itself, and typically moves a centre by 0.1 eV, or by 0.3 for an early metal's d and 0.7 for a metal's p."}, "notes": ["Our DFT code projects the states on free atoms' orbitals, made orthogonal by Löwdin's method, and our own script averages over energy, so counts and shares are approximate.", "A shell's centre is the mean energy of the middle 80% of its filled states, over all its element's atoms, and its marks are the means around their 10% and 90% points. Its count includes its share of the bonds, so a formally empty shell has one too.", "Energies are from the valence-band top, and states are counted down to −17 eV. A shell may have gaps between its marks, so its centre is a mean and needn't be a level. Weight in a distant band can pull a mark far out, and the centre too.", "The shares of the highest filled and the lowest empty state are means over any states that are degenerate with them. Those within 0.3 eV can differ, since a flatter band nearby can outweigh that state.", "The rest of the states lies in shells that aren't named, such as most elements' outer s, or in no orbital, as between the atoms. Most metals' empty p shells aren't projected on, so their neighbours' counts and shares take in part of that weight.", "These states are calculated without spin–orbit coupling, which would split Rb 4p and Ta 5d."], "caution": "The crystal's structure or ground state is in some doubt; see the notes after the results.", "values": {"filled_shells": {"Rb 4p": {"electrons_per_atom": 6.0, "centre_eV": -10.17, "lower_mark_eV": -10.3, "upper_mark_eV": -10.1}, "Ta 5d": {"electrons_per_atom": 3.6, "centre_eV": null, "lower_mark_eV": null, "upper_mark_eV": -1.8}, "S 3p": {"electrons_per_atom": 4.6, "centre_eV": -2.2, "lower_mark_eV": -4.0, "upper_mark_eV": -0.6}}, "shares_within_0.3_eV_of_the_valence_band_top_percent": {"S 3p": 97, "Ta 5d": 2, "the rest": 2}, "shares_within_0.3_eV_of_the_conduction_band_bottom_percent": {"Ta 5d": 73, "S 3p": 17, "the rest": 11}, "shares_of_the_highest_filled_state_percent": {"S 3p": 98, "Ta 5d": 1, "the rest": 1}, "shares_of_the_lowest_empty_state_percent": {"Ta 5d": 75, "S 3p": 13, "the rest": 12}}, "structure": {"cell": {"a": 6.543, "b": 6.551, "c": 6.307, "beta": 97.37}, "sites": [["Rb", "2e", 0.132, 0.25, 0.3318], ["Ta", "2e", 0.5827, 0.25, 0.947], ["S", "2e", 0.8796, 0.25, 0.8149], ["S", "4f", 0.3787, 0.508, 0.7556]], "relaxed_in": "r²SCAN+rVV10", "starting_structure": "a calculated one from the Alexandria database"}, "ground_state": {"method": "r²SCAN+rVV10", "program": "our DFT code", "energy_above_hull_meV_per_atom": 5, "magnetic_order": "none"}, "notes_on_the_results": {"notes": ["Part of Ta 5d lies far down, among the s bands, which pull its lower mark down to −9.7 eV, and can pull its centre too, which comes out at −3.42 eV, so neither is given as a value.", "The highest energy at which Rb 4p holds most of the states is −9.98 eV, and the next band begins 4.95 eV above that.", "The remaining notes are on the crystal's structure and ground state.", "The crystal's relaxation moved far from the starting structure.", "The crystal lies 5 meV per atom above another structure of this formula, one built by analogy with a form of CsTaS₃, in space group Pnma.", "At its size, the gap in r²SCAN+rVV10 is typically 20 to 40% too narrow, by our tests, and can be under half the real one."]}, "run_times": {"this_property": ["Our DFT code, r²SCAN+rVV10 single point with density of states (10 atoms, 4×4×4 k-mesh, 9×9×9 k-mesh for the density of states): 19 s on 16 vCPUs (AMD EPYC)."]}}